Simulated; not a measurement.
{"formula": "ZrNiIr", "space_group": "P6_3/mmc", "property": "relaxed structure and formation energy", "method": {"name": "r²SCAN", "program": "dft", "known_error": "On alloys and other crystals with few anions or none in our tests, it missed measured formation enthalpies by 0.05 eV per atom and volumes by 1.5% on average. Its competing phases and elements may have used one too. Put on one zero, their energies agreed within 0.13 meV per atom in nine of ten, but about one magnetic run in fifty ended in another state."}, "notes": ["A learned potential took the relaxation's first steps, and DFT finished it. No distortion of lower symmetry was looked for, except any that an order of spins or orbitals brings, so the crystal may be unstable against one.", "The values with spin–orbit coupling rest on a further run, with no atom moved. All the others leave it out.", "The hull is built from a list of measured and predicted phases of these elements, in the same method. Most of those were relaxed by a learned potential and then loosely by DFT, which in a few left the potential's cell as it was.", "In our tests the cohesive energies of 22 transition metals missed by 0.4 eV per atom on average, and a compound carries its elements' errors in proportion.", "The states at the Fermi level are averaged over about 0.1 eV.", "The formation energy is relative to ω-Zr (lower in r²SCAN than its usual form), ferromagnetic fcc Ni and fcc Ir.", "Our list of phases has no other structure of this formula, so none was compared."], "values": {"formation_energy_eV_per_atom": -0.71, "energy_above_hull_meV_per_atom": 0, "cohesive_energy_eV_per_atom": 6.53, "band_gap_eV": 0.0, "states_at_fermi_level_per_eV_per_atom": 0.53, "unenhanced_sommerfeld_coefficient_mJ_per_K2_per_mol_of_atoms": 1.25, "density_g_per_cm3": 12.66, "volume_Å3_per_atom": 14.96, "magnetic_order": "none", "formation_energy_with_spin_orbit_eV_per_atom": -0.704, "band_gap_with_spin_orbit_eV": 0.0, "states_at_fermi_level_with_spin_orbit_per_eV_per_atom": 0.56, "dimensions_of_bonding": 3, "is_polar": false, "nearest_neighbours_Å": {"Zr–Ni": 2.51, "Ir–Ir": 2.73}, "neighbours": {"Zr": "5 Ni (3 at 2.51 and 2 at 2.73 Å) and 6 Ir at 2.86 Å", "Ni": "5 Zr (3 at 2.51 and 2 at 2.73 Å) and 6 Ir at 2.86 Å", "Ir": "2 Ir at 2.73 Å, 6 Ni at 2.86 Å and 6 Zr at 2.86 Å"}, "shortest_distances_of_other_pairs_Å": {"Zr–Zr": 3.71, "Ni–Ni": 3.71}, "lowest_mixture_of_other_formulas": [{"formula": "ZrNi3", "space_group": "P6_3/mmc", "share_of_atoms": 0.444, "formation_energy_eV_per_atom": -0.441, "structure_is_from": "the Materials Project"}, {"formula": "ZrIr2", "space_group": "I4_1/amd", "share_of_atoms": 0.333, "formation_energy_eV_per_atom": -0.863, "structure_is_from": "Alexandria"}, {"formula": "ZrIr", "space_group": "Cmcm", "share_of_atoms": 0.222, "formation_energy_eV_per_atom": -0.972, "structure_is_from": "the Materials Project"}], "energy_above_that_mixture_meV_per_atom": -11}, "structure": {"cell": {"a": 4.354, "c": 5.468}, "sites": [["Zr", "2c", "1/3", "2/3", 0.25], ["Ni", "2d", "1/3", "2/3", 0.75], ["Ir", "2a", 0, 0, 0]], "relaxed_in": "r²SCAN", "before_relaxation": {"source": "a calculated one from the Open Quantum Materials Database", "space_group": "P6_3/mmc", "cell": {"a": 4.389, "c": 5.5}, "sites": [["Zr", "2c", "1/3", "2/3", 0.25], ["Ni", "2d", "1/3", "2/3", 0.75], ["Ir", "2a", 0, 0, 0]]}}, "notes_on_the_results": {"notes": ["The relaxed crystal is itself among the listed phases, one from OQMD.", "No lower state came from starting with parallel or opposed spins."]}, "run_times": {"relaxation_and_ground_state": ["The learned potential PET-OMat, first guess at the structure, which DFT may not use (6 atoms): 8 s on 4 vCPUs (AMD EPYC).", "r²SCAN single point, 12 runs: from 3 s (6 atoms, 448 k-points, light settings) to 26 s (12 atoms, 224 k-points, spin-polarised, light settings) on 4 vCPUs, summing to 2.3 min.", "r²SCAN relaxation (6 atoms, 567 k-points, 4 steps): 5 s on 4 vCPUs (Intel Xeon 6975P-C).", "r²SCAN relaxation (6 atoms, 1,296 k-points, 4 steps): 5 s on 16 vCPUs (AMD EPYC).", "r²SCAN single point with band energies (6 atoms, 567 k-points, bands at 201 k-points): 17 s on 4 vCPUs (Intel Xeon Platinum 8259CL).", "r²SCAN single point with density of states (6 atoms, 294 k-points, 2,352-point k-mesh for the density of states): 7 s on 4 vCPUs (AMD EPYC).", "r²SCAN+SOC single point with density of states (6 atoms, 294 k-points, 2,352-point k-mesh for the density of states): 16 s on 4 vCPUs (AMD EPYC 9R45).", "Together these used 14 vCPU-minutes."]}}